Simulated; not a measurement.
{"formula": "ZrTa2Sn", "space_group": "Cmcm", "property": "orbital make-up of the electronic states", "method": {"name": "r²SCAN, with Löwdin's projections of the states", "program": "our DFT code", "known_error": "In our tests on 61 crystals, our DFT code and VASP agreed within 0.05 eV on a centre and 1 point on a share nine times in ten, but another choice of orbitals often changes a share by 10 to 60% of itself, and typically moves a centre by 0.1 eV, or by 0.3 for an early metal's d and 0.7 for a metal's p."}, "notes": ["Our DFT code projects the states on free atoms' orbitals, made orthogonal by Löwdin's method, and our own script averages over energy, so counts and shares are approximate.", "A shell's centre is the mean energy of the middle 80% of its filled states, over all its element's atoms, and its marks are the means around their 10% and 90% points. Its count includes its share of the bonds, so a formally empty shell has one too.", "Energies are from the Fermi level, and states are counted down to −17 eV. A shell may have gaps between its marks, so its centre is a mean and needn't be a level. Weight in a distant band can pull a mark far out, and the centre too.", "Densities of states are of both spins, and are converged to about 5%, except beside narrow peaks and in dips. Those at the Fermi level are averaged over about 0.1 eV, so beside a steep edge they take in its tail.", "The rest of the states lies in shells that aren't named, such as most elements' outer s, or in no orbital, as between the atoms. Most metals' empty p shells aren't projected on, so their neighbours' counts and shares take in part of that weight.", "These states are calculated without spin–orbit coupling, which would split Sn 5p and Ta 5d."], "values": {"filled_shells": {"Zr 4d": {"electrons_per_atom": 3.1, "centre_eV": -1.75, "lower_mark_eV": -5.1, "upper_mark_eV": -0.4}, "Ta 5d": {"electrons_per_atom": 4.0, "centre_eV": -1.96, "lower_mark_eV": -4.1, "upper_mark_eV": -0.4}, "Sn 5s": {"electrons_per_atom": 1.3, "centre_eV": -8.19, "lower_mark_eV": -9.2, "upper_mark_eV": -4.9}, "Sn 5p": {"electrons_per_atom": 3.1, "centre_eV": -2.94, "lower_mark_eV": -5.0, "upper_mark_eV": -1.3}}, "states_at_the_fermi_level_per_eV_per_atom": 0.59, "mean_states_per_eV_per_atom_in_ranges_from_the_fermi_level": {"−1.5 to 0 eV": 0.92, "−0.3 to 0 eV": 0.7, "0 to 0.3 eV": 0.65, "0 to 1.5 eV": 0.58}, "shares_at_the_fermi_level_percent": {"Ta 5d": 59, "Zr 4d": 31, "Sn 5p": 4, "the rest": 6}, "states_at_the_fermi_level_per_eV_per_atom_of_its_element": {"Zr 4d": 0.72, "Ta 5d": 0.69, "Sn 5s": 0.006, "Sn 5p": 0.1}}, "structure": {"cell": {"a": 4.287, "b": 20.366, "c": 3.751}, "sites": [["Zr", "4c", 0, 0.1936, 0.25], ["Ta", "4c", 0, 0.5543, 0.25], ["Ta", "4c", 0, 0.9428, 0.25], ["Sn", "4c", 0, 0.3388, 0.25]], "relaxed_in": "r²SCAN", "starting_structure": "a calculated one from the Alexandria database"}, "ground_state": {"method": "r²SCAN", "program": "our DFT code", "energy_above_hull_meV_per_atom": 56, "magnetic_order": "none"}, "notes_on_the_results": {"notes": ["Within 1.5 eV of the Fermi level the density of states, per eV and atom and averaged over about 0.1 eV, is highest (1.46) at −1.45 eV. It stays above half of that from −2.58 to −1.18 eV, which reaches beyond those 1.5 eV. Within 1.5 eV of the Fermi level it is lowest (0.43) at +0.50 eV."]}, "run_times": {"this_property": ["Our DFT code, r²SCAN single point with density of states (8 atoms, 810 k-points, 4,608-point k-mesh for the density of states): 44 s on 16 vCPUs (AMD EPYC)."]}}